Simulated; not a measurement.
{"formula": "Fe2NbAl", "space_group": "Fm-3m", "property": "electronic permittivity and Born charges", "method": {"name": "HSE06 perturbation theory, with the ions held, on the structure from r²SCAN", "program": "dft", "known_error": "In our tests of HSE06 on 19 crystals without moments, the electronic permittivity was typically 2% from the measured one, and at worst 35% too low."}, "notes": ["The indices and the reflectance, at normal incidence, hold well below the gap and above the vibrations, and the polarisability is by Clausius and Mossotti's relation.", "The structure's stability wasn't tested in HSE06.", "The remaining notes are on the crystal's structure and ground state.", "r²SCAN puts the magnetic metals Cr, Fe and Co too low in energy beside many of their compounds, so one that has been made can seem unstable, most of all where that element is among its competing phases.", "In an intermetallic compound, boride, carbide or silicide of a transition metal, the gap in r²SCAN can be too wide as well as too narrow."], "caution": "Some of these results are doubtful; see the notes after them.", "structure": {"cell": {"a": 5.875}, "sites": [["Fe", "8c", 0.25, 0.25, 0.25], ["Nb", "4a", 0, 0, 0], ["Al", "4b", 0.5, 0.5, 0.5]], "relaxed_in": "r²SCAN", "starting_structure": "a calculated one from the Open Quantum Materials Database"}, "values": {"electronic_permittivity": 22.1, "refractive_index": 4.7, "principal_refractive_indices": [4.7, 4.7, 4.7], "birefringence": 0.0, "reflectance_below_the_gap": 0.421, "electronic_polarisability_Å3_per_formula_unit": 10.6, "electronic_permittivity_tensor": [[22.1, 0, 0], [0, 22.1, 0], [0, 0, 22.1]], "born_charges_e": [{"site": "Fe", "mean": -4.99}, {"site": "Nb", "mean": 7.31}, {"site": "Al", "mean": 2.66}]}, "ground_state": {"method": "r²SCAN", "program": "dft", "energy_above_hull_meV_per_atom": 18, "magnetic_order": "none"}, "notes_on_the_results": {"notes": ["Where the gap without exact exchange is narrow or closed, as it is here, HSE06's electronic permittivity can be far off."]}, "run_times": {"this_property": ["HSE06 single point (4 atoms, 6×6×6 k-mesh): 6 s on 16 vCPUs (AMD EPYC).", "HSE06 DFPT permittivity and Born charges with their ground state (4 atoms, 6×6×6 k-mesh, 6×6×6 k-mesh for the field's response in a reduced basis, 10×10×10 k-mesh for the sum of the electric susceptibility, 3×3×3 k-mesh for the exact exchange in that response): 89 s on 16 vCPUs (AMD EPYC).", "Together these used 25 vCPU-minutes."]}}